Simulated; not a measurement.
{"formula": "NaPH", "space_group": "P1", "property": "relaxed structure and formation energy", "method": {"name": "r²SCAN", "program": "dft", "known_error": "On compounds other than oxides and halides in our tests, it missed measured formation enthalpies by 0.06 eV per atom and volumes by 1.6% on average. Its competing phases and elements may have used any of our builds. Put on one zero, their energies agreed within 0.13 meV per atom in nine of ten, but about one magnetic run in fifty ended in another state."}, "notes": ["The hull is built from a list of measured and predicted phases of these elements, in the same method. Most of those were relaxed by a learned potential and then loosely by DFT, which in a few left the potential's cell as it was.", "The formation energy leaves out zero-point energy, which matters with so much hydrogen.", "A label such as Na1 counts that element's sites, in the structure's order.", "The formation energy is relative to bcc Na, black P (measured enthalpies usually start from red P or else from white P, which lies higher) and H₂ molecules.", "Our list of phases has no other structure of this formula, so none was compared.", "The gap in r²SCAN is typically 20 to 30% too narrow, by our tests."], "values": {"formation_energy_eV_per_atom": -0.311, "energy_above_hull_meV_per_atom": 42, "cohesive_energy_eV_per_atom": 2.58, "band_gap_eV": 2.33, "gap_is_direct": false, "least_direct_gap_eV": 2.38, "density_g_per_cm3": 1.57, "volume_Å3_per_atom": 19.36, "magnetic_order": "none", "dimensions_of_bonding": 3, "is_polar": true, "nearest_neighbours_Å": {"P–H": 1.44, "Na–H": 2.36}, "neighbours": {"Na1": "2 H at 2.36 and 2.47 Å (73° apart) and 4 P at 2.82 to 2.97 Å [1 more P at 3.38 Å]", "Na2": "3 H (1 at 2.50, 1 at 2.58 and 1 at 2.62 Å) and 5 P at 2.90 to 3.11 Å [1 more P at 3.53 Å]", "P1": "1 H at 1.45 Å, 1 P at 2.20 Å and 3 Na (1 at 2.82, 1 at 2.90 and 1 at 2.97 Å)", "P2": "1 H at 1.44 Å, 1 P at 2.20 Å and 5 Na at 2.88 to 3.10 Å", "H1": "1 P at 1.45 Å and 2 Na at 2.36 and 2.50 Å", "H2": "1 P at 1.44 Å and 3 Na (1 at 2.47, 1 at 2.58 and 1 at 2.62 Å)"}, "shortest_distances_of_other_pairs_Å": {"Na–Na": 3.5}, "lowest_mixture_of_other_formulas": [{"formula": "NaPH2", "space_group": "C2/c", "share_of_atoms": 0.667, "formation_energy_eV_per_atom": -0.271, "structure_is_from": "Alexandria"}, {"formula": "NaP", "space_group": "P2_1/c", "share_of_atoms": 0.333, "formation_energy_eV_per_atom": -0.514, "structure_is_by_analogy": true}], "energy_above_that_mixture_meV_per_atom": 42}, "structure": {"cell": {"a": 4.631, "b": 5.4, "c": 5.714, "alpha": 68.25, "beta": 66.81, "gamma": 66.01}, "sites": [["Na", "1a", 0, 0, 0], ["Na", "1a", 0.4212, 0.5416, 0.5888], ["P", "1a", 0.6328, 0.5541, 0.0361], ["P", "1a", 0.6988, 0.9108, 0.6957], ["H", "1a", 0.3245, 0.5259, 0.0554], ["H", "1a", 0.8571, 0.7818, 0.4778]], "relaxed_in": "r²SCAN", "before_relaxation": {"source": "a calculated one from the Open Quantum Materials Database", "space_group": "P1", "cell": {"a": 4.595, "b": 5.325, "c": 5.711, "alpha": 66.8, "beta": 66.35, "gamma": 65.98}, "sites": [["Na", "1a", 0, 0, 0], ["Na", "1a", 0.4192, 0.5526, 0.5938], ["P", "1a", 0.6324, 0.5487, 0.0518], ["P", "1a", 0.6979, 0.9178, 0.6993], ["H", "1a", 0.3204, 0.5139, 0.073], ["H", "1a", 0.8634, 0.7846, 0.4818]]}}, "notes_on_the_results": {"notes": ["DFT reaches this structure both by itself and after a learned potential has taken the relaxation's first steps. No distortion of lower symmetry was looked for, except any that an order of spins or orbitals brings, so the crystal may be unstable against one.", "Through its 2 H, Na1 shares corners with 3 Na (Na–H–Na 92 to 108°). Through its 3 H, Na2 shares corners with 5 Na (Na–H–Na 92 to 126°). That count leaves out P.", "The NaP in the mixture lies 4 meV per atom below a measured form, which is in space group P2_12_12_1 (COD 1528277).", "No moments survive from a start with parallel spins.", "The band gap is indirect, from the zone-boundary point k = (0, 0, 0.5) to a point near k = (0.07, 0.23, −0.23). The least direct gap lies at a point near k = (0.05, 0.22, −0.25). Here k is in the reciprocal axes of the conventional cell."]}, "run_times": {"relaxation_and_ground_state": ["The learned potential PET-MAD, first guess at the structure, which DFT may not use (6 atoms): 10 s on 4 vCPUs (AMD EPYC).", "r²SCAN single point, 3 runs (6 atoms): from 16 s (90 k-points, spin-polarised) to 25 s (336 k-points) on 4 vCPUs (Intel Xeon), summing to 58 s.", "r²SCAN relaxation, 2 runs (6 atoms): 13 s (60 k-points, 4 steps) and 29 s (80 k-points, 9 steps) on 4 vCPUs (Intel Xeon).", "r²SCAN single point with band energies, 4 runs (6 atoms, 80 k-points): from 5 s (bands at 15 k-points) to 19 s (bands at 245 k-points) on 4 vCPUs (Intel Xeon), summing to 46 s.", "Together these used 10 vCPU-minutes."]}}